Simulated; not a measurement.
{"series": "Core levels of the products of the adsorption of COS on Si(100)", "what_changes": "how the surface is ended", "about": "These values are gathered from the members' own records, and the series may have further members that aren't given here. A pair of members is compared in the methods that have both. The methods disagree on it if two put it in opposite orders, each by more than any stated margin, and it's otherwise too close to tell if one is within that margin. Signs are counted likewise. A percentage is null where the mean size is within the margin. Agreement between methods doesn't show that they're right.", "quantities": [{"quantity": "S 2p3/2 binding energy from the clean face's vacuum level, in eV", "methods_and_checks": ["Plane-wave PAW DFT in VASP 6.6.1, as the difference of total energies with and without a core hole, corrected on a surface for the hole's periodic images. Each functional takes the same structure, which r²SCAN+rVV10 in our DFT code relaxed, mostly from a learned potential's proposal. Each element's binding energies are tied to one measured line, so the functionals' agreement on their size shows little, and it's their changes between members that test them. The runs have a frozen core, and on our test molecules r²SCAN's 2p shifts of Al, Si, P and S were on average 6 to 7% larger than all-electron PySCF's, by up to 0.6 eV, and some metals' were off by as large a share or more. A small shift whose initial- and final-state parts nearly cancel can be off by a larger one. A member with unlike atoms of an element gives the sort that its note names. Unless the quantity names an element, that atom can be of another element from one member to the next, as the one that binds comes first. Outside metals each face has its own zero, its vacuum level, so a change of binding energy between faces includes that of their potentials, and spectra wouldn't show it as it stands. Members can differ in their site and coverage, and their own records have the known errors."], "members": [{"member": "Si(100)-(2×1), with one H on each dimer atom", "note": "2p3/2 of S in COS, bonded to C, and to Si of the surface; its sort is unchecked against measurements", "r²SCAN": 166.78, "HSE06": 166.78, "PBEsol": 166.81}, {"member": "Si(100)-(2×1), with one OH and one H on each dimer, and every OH on the same side of the row", "note": "2p3/2 of S in COS, bonded to C; its own record has a doubt; its sort is unchecked against measurements. Its energy was slow to settle, probably as electrons drifted into a level that the hole pulls down, so every functional's value may include some or all of that transfer.", "r²SCAN": 166.15, "HSE06": 166.24, "PBEsol": 166.2}], "agreement": {"margin": 0.1, "all methods": {"on_each_member's_sign": {"agree": 2, "disagree": 0}, "on_each_pair's_order": {"agree": 1, "disagree": 0}}, "HSE06 against r²SCAN": {"on_each_member's_sign": {"agree": 2, "disagree": 0}, "on_each_pair's_order": {"agree": 1, "disagree": 0}, "mean_difference": 0.045, "mean_absolute_difference_as_percent_of_the_mean_size": 0.0, "mean_absolute_difference_in_changes_between_members_as_percent_of_their_mean_size": 14.3}, "PBEsol against r²SCAN": {"on_each_member's_sign": {"agree": 2, "disagree": 0}, "on_each_pair's_order": {"agree": 1, "disagree": 0}, "mean_difference": 0.04, "mean_absolute_difference_as_percent_of_the_mean_size": 0.0, "mean_absolute_difference_in_changes_between_members_as_percent_of_their_mean_size": 3.2}}}, {"quantity": "shift from free COS's S bonded to C, in eV", "methods_and_checks": ["Plane-wave PAW DFT in VASP 6.6.1, as the difference of total energies with and without a core hole, corrected on a surface for the hole's periodic images. Each functional takes the same structure, which r²SCAN+rVV10 in our DFT code relaxed, mostly from a learned potential's proposal. Each element's binding energies are tied to one measured line, so the functionals' agreement on their size shows little, and it's their changes between members that test them. The runs have a frozen core, and on our test molecules r²SCAN's 2p shifts of Al, Si, P and S were on average 6 to 7% larger than all-electron PySCF's, by up to 0.6 eV, and some metals' were off by as large a share or more. A small shift whose initial- and final-state parts nearly cancel can be off by a larger one. A member with unlike atoms of an element gives the sort that its note names. Unless the quantity names an element, that atom can be of another element from one member to the next, as the one that binds comes first. Outside metals each face has its own zero, its vacuum level, so a change of binding energy between faces includes that of their potentials, and spectra wouldn't show it as it stands. Members can differ in their site and coverage, and their own records have the known errors."], "members": [{"member": "Si(100)-(2×1), with one H on each dimer atom", "note": "2p3/2 of S in COS, bonded to C, and to Si of the surface; counted from free COS's S bonded to C; its sort is unchecked against measurements", "r²SCAN": -3.91, "HSE06": -3.89, "PBEsol": -3.89}, {"member": "Si(100)-(2×1), with one OH and one H on each dimer, and every OH on the same side of the row", "note": "2p3/2 of S in COS, bonded to C; counted from free COS's S bonded to C; its own record has a doubt; its sort is unchecked against measurements. Its energy was slow to settle, probably as electrons drifted into a level that the hole pulls down, so every functional's value may include some or all of that transfer.", "r²SCAN": -4.54, "HSE06": -4.43, "PBEsol": -4.5}], "agreement": {"margin": 0.1, "all methods": {"on_each_member's_sign": {"agree": 2, "disagree": 0}, "on_each_pair's_order": {"agree": 1, "disagree": 0}}, "HSE06 against r²SCAN": {"on_each_member's_sign": {"agree": 2, "disagree": 0}, "on_each_pair's_order": {"agree": 1, "disagree": 0}, "mean_difference": 0.065, "mean_absolute_difference_as_percent_of_the_mean_size": 1.5, "mean_absolute_difference_in_changes_between_members_as_percent_of_their_mean_size": 14.3}, "PBEsol against r²SCAN": {"on_each_member's_sign": {"agree": 2, "disagree": 0}, "on_each_pair's_order": {"agree": 1, "disagree": 0}, "mean_difference": 0.03, "mean_absolute_difference_as_percent_of_the_mean_size": 0.7, "mean_absolute_difference_in_changes_between_members_as_percent_of_their_mean_size": 3.2}}}, {"quantity": "C 1s binding energy from the clean face's vacuum level, in eV", "methods_and_checks": ["Plane-wave PAW DFT in VASP 6.6.1, as the difference of total energies with and without a core hole, corrected on a surface for the hole's periodic images. Each functional takes the same structure, which r²SCAN+rVV10 in our DFT code relaxed, mostly from a learned potential's proposal. Each element's binding energies are tied to one measured line, so the functionals' agreement on their size shows little, and it's their changes between members that test them. The runs have a frozen core, and on our test molecules r²SCAN's 2p shifts of Al, Si, P and S were on average 6 to 7% larger than all-electron PySCF's, by up to 0.6 eV, and some metals' were off by as large a share or more. A small shift whose initial- and final-state parts nearly cancel can be off by a larger one. A member with unlike atoms of an element gives the sort that its note names. Unless the quantity names an element, that atom can be of another element from one member to the next, as the one that binds comes first. Outside metals each face has its own zero, its vacuum level, so a change of binding energy between faces includes that of their potentials, and spectra wouldn't show it as it stands. Members can differ in their site and coverage, and their own records have the known errors."], "members": [{"member": "Si(100)-(2×1), with one H on each dimer atom", "note": "1s of C in COS, bonded to O and S, and to Si of the surface; its own record has a doubt; its sort is unchecked against measurements. Its energy was slow to settle, probably as electrons drifted into a level that the hole pulls down, so every functional's value may include some or all of that transfer.", "r²SCAN": 291.18, "HSE06": 291.44, "PBEsol": 291.15}, {"member": "Si(100)-(2×1), with one OH and one H on each dimer, and every OH on the same side of the row", "note": "1s of C in COS, bonded to O and S, and to Si of the surface; its own record has a doubt; its sort is unchecked against measurements. Its energy was slow to settle, probably as electrons drifted into a level that the hole pulls down, so every functional's value may include some or all of that transfer.", "r²SCAN": 290.53, "HSE06": 290.85, "PBEsol": 290.56}], "agreement": {"margin": 0.1, "all methods": {"on_each_member's_sign": {"agree": 2, "disagree": 0}, "on_each_pair's_order": {"agree": 1, "disagree": 0}}, "HSE06 against r²SCAN": {"on_each_member's_sign": {"agree": 2, "disagree": 0}, "on_each_pair's_order": {"agree": 1, "disagree": 0}, "mean_difference": 0.29, "mean_absolute_difference_as_percent_of_the_mean_size": 0.1, "mean_absolute_difference_in_changes_between_members_as_percent_of_their_mean_size": 9.2}, "PBEsol against r²SCAN": {"on_each_member's_sign": {"agree": 2, "disagree": 0}, "on_each_pair's_order": {"agree": 1, "disagree": 0}, "mean_difference": 0.0, "mean_absolute_difference_as_percent_of_the_mean_size": 0.0, "mean_absolute_difference_in_changes_between_members_as_percent_of_their_mean_size": 9.2}}}, {"quantity": "shift from free COS's C bonded to O and S, in eV", "methods_and_checks": ["Plane-wave PAW DFT in VASP 6.6.1, as the difference of total energies with and without a core hole, corrected on a surface for the hole's periodic images. Each functional takes the same structure, which r²SCAN+rVV10 in our DFT code relaxed, mostly from a learned potential's proposal. Each element's binding energies are tied to one measured line, so the functionals' agreement on their size shows little, and it's their changes between members that test them. The runs have a frozen core, and on our test molecules r²SCAN's 2p shifts of Al, Si, P and S were on average 6 to 7% larger than all-electron PySCF's, by up to 0.6 eV, and some metals' were off by as large a share or more. A small shift whose initial- and final-state parts nearly cancel can be off by a larger one. A member with unlike atoms of an element gives the sort that its note names. Unless the quantity names an element, that atom can be of another element from one member to the next, as the one that binds comes first. Outside metals each face has its own zero, its vacuum level, so a change of binding energy between faces includes that of their potentials, and spectra wouldn't show it as it stands. Members can differ in their site and coverage, and their own records have the known errors."], "members": [{"member": "Si(100)-(2×1), with one H on each dimer atom", "note": "1s of C in COS, bonded to O and S, and to Si of the surface; counted from free COS's C bonded to O and S; its own record has a doubt; its sort is unchecked against measurements. Its energy was slow to settle, probably as electrons drifted into a level that the hole pulls down, so every functional's value may include some or all of that transfer.", "r²SCAN": -4.22, "HSE06": -4.24, "PBEsol": -4.09}, {"member": "Si(100)-(2×1), with one OH and one H on each dimer, and every OH on the same side of the row", "note": "1s of C in COS, bonded to O and S, and to Si of the surface; counted from free COS's C bonded to O and S; its own record has a doubt; its sort is unchecked against measurements. Its energy was slow to settle, probably as electrons drifted into a level that the hole pulls down, so every functional's value may include some or all of that transfer.", "r²SCAN": -4.87, "HSE06": -4.83, "PBEsol": -4.68}], "agreement": {"margin": 0.1, "all methods": {"on_each_member's_sign": {"agree": 2, "disagree": 0}, "on_each_pair's_order": {"agree": 1, "disagree": 0}}, "HSE06 against r²SCAN": {"on_each_member's_sign": {"agree": 2, "disagree": 0}, "on_each_pair's_order": {"agree": 1, "disagree": 0}, "mean_difference": 0.01, "mean_absolute_difference_as_percent_of_the_mean_size": 0.7, "mean_absolute_difference_in_changes_between_members_as_percent_of_their_mean_size": 9.2}, "PBEsol against r²SCAN": {"on_each_member's_sign": {"agree": 2, "disagree": 0}, "on_each_pair's_order": {"agree": 1, "disagree": 0}, "mean_difference": 0.16, "mean_absolute_difference_as_percent_of_the_mean_size": 3.5, "mean_absolute_difference_in_changes_between_members_as_percent_of_their_mean_size": 9.2}}}, {"quantity": "O 1s binding energy from the clean face's vacuum level, in eV", "methods_and_checks": ["Plane-wave PAW DFT in VASP 6.6.1, as the difference of total energies with and without a core hole, corrected on a surface for the hole's periodic images. Each functional takes the same structure, which r²SCAN+rVV10 in our DFT code relaxed, mostly from a learned potential's proposal. Each element's binding energies are tied to one measured line, so the functionals' agreement on their size shows little, and it's their changes between members that test them. The runs have a frozen core, and on our test molecules r²SCAN's 2p shifts of Al, Si, P and S were on average 6 to 7% larger than all-electron PySCF's, by up to 0.6 eV, and some metals' were off by as large a share or more. A small shift whose initial- and final-state parts nearly cancel can be off by a larger one. A member with unlike atoms of an element gives the sort that its note names. Unless the quantity names an element, that atom can be of another element from one member to the next, as the one that binds comes first. Outside metals each face has its own zero, its vacuum level, so a change of binding energy between faces includes that of their potentials, and spectra wouldn't show it as it stands. Members can differ in their site and coverage, and their own records have the known errors."], "members": [{"member": "Si(100)-(2×1), with one H on each dimer atom", "note": "1s of O in COS, bonded to C; its own record has a doubt; its sort is unchecked against measurements. Its energy was slow to settle, probably as electrons drifted into a level that the hole pulls down, so every functional's value may include some or all of that transfer.", "r²SCAN": 535.74, "HSE06": 535.73, "PBEsol": 535.78}, {"member": "Si(100)-(2×1), with one OH and one H on each dimer, and every OH on the same side of the row", "note": "1s of O in COS, bonded to C, and to Si of the surface; its sort is unchecked against measurements", "r²SCAN": 536.74, "HSE06": 536.74, "PBEsol": 536.75}], "agreement": {"margin": 0.1, "all methods": {"on_each_member's_sign": {"agree": 2, "disagree": 0}, "on_each_pair's_order": {"agree": 1, "disagree": 0}}, "HSE06 against r²SCAN": {"on_each_member's_sign": {"agree": 2, "disagree": 0}, "on_each_pair's_order": {"agree": 1, "disagree": 0}, "mean_difference": -0.005, "mean_absolute_difference_as_percent_of_the_mean_size": 0.0, "mean_absolute_difference_in_changes_between_members_as_percent_of_their_mean_size": 1.0}, "PBEsol against r²SCAN": {"on_each_member's_sign": {"agree": 2, "disagree": 0}, "on_each_pair's_order": {"agree": 1, "disagree": 0}, "mean_difference": 0.025, "mean_absolute_difference_as_percent_of_the_mean_size": 0.0, "mean_absolute_difference_in_changes_between_members_as_percent_of_their_mean_size": 3.0}}}, {"quantity": "shift from free COS's O bonded to C, in eV", "methods_and_checks": ["Plane-wave PAW DFT in VASP 6.6.1, as the difference of total energies with and without a core hole, corrected on a surface for the hole's periodic images. Each functional takes the same structure, which r²SCAN+rVV10 in our DFT code relaxed, mostly from a learned potential's proposal. Each element's binding energies are tied to one measured line, so the functionals' agreement on their size shows little, and it's their changes between members that test them. The runs have a frozen core, and on our test molecules r²SCAN's 2p shifts of Al, Si, P and S were on average 6 to 7% larger than all-electron PySCF's, by up to 0.6 eV, and some metals' were off by as large a share or more. A small shift whose initial- and final-state parts nearly cancel can be off by a larger one. A member with unlike atoms of an element gives the sort that its note names. Unless the quantity names an element, that atom can be of another element from one member to the next, as the one that binds comes first. Outside metals each face has its own zero, its vacuum level, so a change of binding energy between faces includes that of their potentials, and spectra wouldn't show it as it stands. Members can differ in their site and coverage, and their own records have the known errors."], "members": [{"member": "Si(100)-(2×1), with one H on each dimer atom", "note": "1s of O in COS, bonded to C; counted from free COS's O bonded to C; its own record has a doubt; its sort is unchecked against measurements. Its energy was slow to settle, probably as electrons drifted into a level that the hole pulls down, so every functional's value may include some or all of that transfer.", "r²SCAN": -4.69, "HSE06": -4.67, "PBEsol": -4.64}, {"member": "Si(100)-(2×1), with one OH and one H on each dimer, and every OH on the same side of the row", "note": "1s of O in COS, bonded to C, and to Si of the surface; counted from free COS's O bonded to C; its sort is unchecked against measurements", "r²SCAN": -3.68, "HSE06": -3.66, "PBEsol": -3.67}], "agreement": {"margin": 0.1, "all methods": {"on_each_member's_sign": {"agree": 2, "disagree": 0}, "on_each_pair's_order": {"agree": 1, "disagree": 0}}, "HSE06 against r²SCAN": {"on_each_member's_sign": {"agree": 2, "disagree": 0}, "on_each_pair's_order": {"agree": 1, "disagree": 0}, "mean_difference": 0.02, "mean_absolute_difference_as_percent_of_the_mean_size": 0.5, "mean_absolute_difference_in_changes_between_members_as_percent_of_their_mean_size": 0.0}, "PBEsol against r²SCAN": {"on_each_member's_sign": {"agree": 2, "disagree": 0}, "on_each_pair's_order": {"agree": 1, "disagree": 0}, "mean_difference": 0.03, "mean_absolute_difference_as_percent_of_the_mean_size": 0.7, "mean_absolute_difference_in_changes_between_members_as_percent_of_their_mean_size": 4.0}}}, {"quantity": "shift from the substrate's own line, of a surface atom that the species has changed, in eV", "methods_and_checks": ["Plane-wave PAW DFT in VASP 6.6.1, as the difference of total energies with and without a core hole, corrected on a surface for the hole's periodic images. Each functional takes the same structure, which r²SCAN+rVV10 in our DFT code relaxed, mostly from a learned potential's proposal. Each element's binding energies are tied to one measured line, so the functionals' agreement on their size shows little, and it's their changes between members that test them. The runs have a frozen core, and on our test molecules r²SCAN's 2p shifts of Al, Si, P and S were on average 6 to 7% larger than all-electron PySCF's, by up to 0.6 eV, and some metals' were off by as large a share or more. A small shift whose initial- and final-state parts nearly cancel can be off by a larger one. A member with unlike atoms of an element gives the sort that its note names. Unless the quantity names an element, that atom can be of another element from one member to the next, as the one that binds comes first. Outside metals each face has its own zero, its vacuum level, so a change of binding energy between faces includes that of their potentials, and spectra wouldn't show it as it stands. Members can differ in their site and coverage, and their own records have the known errors."], "members": [{"member": "Si(100)-(2×1), with one H on each dimer atom", "note": "2p3/2 of surface Si bonded to H and 2 Si, and to C of the species; its sort is unchecked against measurements", "r²SCAN": 0.5, "HSE06": 0.5, "PBEsol": 0.4}, {"member": "Si(100)-(2×1), with one OH and one H on each dimer, and every OH on the same side of the row", "note": "2p3/2 of surface Si bonded to O and 2 Si, and to O of the species; its sort is unchecked against measurements", "r²SCAN": 1.85, "HSE06": 1.83, "PBEsol": 1.65}], "agreement": {"margin": 0.1, "all methods": {"on_each_member's_sign": {"agree": 2, "disagree": 0}, "on_each_pair's_order": {"agree": 1, "disagree": 0}}, "HSE06 against r²SCAN": {"on_each_member's_sign": {"agree": 2, "disagree": 0}, "on_each_pair's_order": {"agree": 1, "disagree": 0}, "mean_difference": -0.01, "mean_absolute_difference_as_percent_of_the_mean_size": 0.9, "mean_absolute_difference_in_changes_between_members_as_percent_of_their_mean_size": 1.5}, "PBEsol against r²SCAN": {"on_each_member's_sign": {"agree": 2, "disagree": 0}, "on_each_pair's_order": {"agree": 1, "disagree": 0}, "mean_difference": -0.15, "mean_absolute_difference_as_percent_of_the_mean_size": 12.8, "mean_absolute_difference_in_changes_between_members_as_percent_of_their_mean_size": 7.4}}}]}